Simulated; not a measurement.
{"formula": "TaMnRu2", "space_group": "Fm-3m", "property": "orbital make-up of the electronic states", "method": {"name": "r²SCAN, with Löwdin's projections of the states", "program": "our DFT code", "known_error": "In our tests on 61 crystals, our DFT code and VASP agreed within 0.05 eV on a centre and 1 point on a share nine times in ten, but another choice of orbitals often changes a share by 10 to 60% of itself, and typically moves a centre by 0.1 eV, or by 0.3 for an early metal's d and 0.7 for a metal's p."}, "notes": ["Our DFT code projects the states on free atoms' orbitals, made orthogonal by Löwdin's method, and our own script averages over energy, so counts and shares are approximate.", "A shell's centre is the mean energy of the middle 80% of its filled states, over all its element's atoms, and its marks are the means around their 10% and 90% points. Its count includes its share of the bonds, so a formally empty shell has one too.", "Energies are from the Fermi level, and states are counted down to −12 eV, or −17 for Ta 5d. A shell may have gaps between its marks, so its centre is a mean and needn't be a level. Weight in a distant band can pull a mark far out, and the centre too.", "Densities of states are of both spins, and are converged to about 5%, except beside narrow peaks and in dips. Those at the Fermi level are averaged over about 0.1 eV, so beside a steep edge they take in its tail.", "The rest of the states lies in shells that aren't named, such as most elements' outer s, or in no orbital, as between the atoms. Most metals' empty p shells aren't projected on, so their neighbours' counts and shares take in part of that weight.", "These states are calculated without spin–orbit coupling, which would split Ta 5d.", "The remaining notes are on the crystal's structure and ground state.", "r²SCAN can give a metal moments that are too large, or that the real one lacks, and can choose the wrong order."], "caution": "The crystal's structure or ground state is in some doubt; see the notes after the results.", "values": {"filled_shells": {"Ta 5d": {"electrons_per_atom": 3.8, "centre_eV": -3.12, "lower_mark_eV": -5.0, "upper_mark_eV": -0.9}, "Mn 3d": {"electrons_per_atom": 5.5, "centre_eV": -2.84, "lower_mark_eV": -4.7, "upper_mark_eV": -0.9}, "Ru 4d": {"electrons_per_atom": 7.4, "centre_eV": -2.7, "lower_mark_eV": -4.7, "upper_mark_eV": -0.8}}, "states_at_the_fermi_level_per_eV_per_atom": 0.81, "mean_states_per_eV_per_atom_in_ranges_from_the_fermi_level": {"−1.5 to 0 eV": 0.99, "−0.3 to 0 eV": 0.78, "0 to 0.3 eV": 0.56, "0 to 1.5 eV": 0.45}, "shares_at_the_fermi_level_percent": {"Ru 4d": 48, "Ta 5d": 21, "Mn 3d": 13, "the rest": 18}, "states_at_the_fermi_level_per_eV_per_atom_of_its_element": {"Ta 5d": 0.68, "Mn 3d": 0.41, "Ru 4d": 0.78}}, "structure": {"cell": {"a": 6.181}, "sites": [["Ta", "4a", 0, 0, 0], ["Mn", "4b", 0.5, 0.5, 0.5], ["Ru", "8c", 0.25, 0.25, 0.25]], "relaxed_in": "r²SCAN", "starting_structure": "a calculated one from the Open Quantum Materials Database"}, "ground_state": {"method": "r²SCAN", "program": "our DFT code", "energy_above_hull_meV_per_atom": 0, "magnetic_order": "antiferromagnetic"}, "notes_on_the_results": {"notes": ["Within 1.5 eV of the Fermi level the density of states, per eV and atom and averaged over about 0.1 eV, is highest (1.43) at −1.20 eV. Within 1.5 eV of the Fermi level it is lowest (0.074) at +0.75 eV.", "The remaining notes are on the crystal's structure and ground state.", "In its magnetic order, a distortion strains the crystal by up to 0.5% and shifts atoms by up to 0.01 Å, which is averaged out in the structure that is given."]}, "run_times": {"this_property": ["Our DFT code, r²SCAN single point with density of states (8 atoms, 10×10×10 k-mesh, 18×18×18 k-mesh for the density of states, spin-polarised): 45 s on 16 vCPUs (AMD EPYC)."]}}